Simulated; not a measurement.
{"formula": "Ti3Zn2Al4", "space_group": "C2/m", "property": "plasma frequency and Fermi velocity", "method": {"name": "r²SCAN", "program": "The DFT code and BoltzTraP2 26.3.1", "known_error": "In our tests on 28 metals, its plasma frequencies missed the measured ones by 13% in the median and were mostly too high, most of all in the magnets Fe and FeSn, at 1.7 and 2.6 times the measured."}, "notes": ["BoltzTraP2 interpolated the bands from 1139 irreducible k-points. The sums over the Fermi surface are at 300 K, without spin–orbit coupling. The plasma frequency is Drude's, unscreened. All electrons are taken to have one mean free path λ, which isn't calculated. Correlations that make electrons heavier are left out."], "structure": {"cell": {"a": 9.449, "b": 4.278, "c": 7.968, "beta": 120.06}, "sites": [["Ti", "2a", 0, 0, 0], ["Ti", "4i", 0.3354, 0, 0.3318], ["Zn", "4i", 0.3879, 0, 0.7195], ["Al", "4i", 0.06, 0, 0.3895], ["Al", "4i", 0.2813, 0, 0.9421]], "relaxed_in": "r²SCAN", "starting_structure": "a calculated one from the Alexandria database"}, "values": {"plasma_frequency_eV": 3.52, "rms_fermi_velocity_1e5_m_per_s": 4.38, "resistivity_times_mean_free_path_1e-16_ohm_m2": 18.3, "lowest_plasma_frequency_eV": 2.01, "highest_plasma_frequency_eV": 5.34, "resistivity_times_mean_free_path_along_best_axis_1e-16_ohm_m2": 8.56, "resistivity_times_mean_free_path_along_worst_axis_1e-16_ohm_m2": 45.7}, "ground_state": {"method": "r²SCAN", "program": "dft", "energy_above_hull_meV_per_atom": 50, "magnetic_order": "none"}, "notes_on_the_results": {"notes": ["The plasma frequency is 5.34 eV along [101], 2.14 along b and 2.01 at 11° from [10−1], with a root mean square of 3.52. On their own k-mesh, these sums have 0.38 states per eV and atom at the Fermi level.", "The resistivity times λ is 8.56 × 10⁻¹⁶ Ω m² along [101], 40.1 along b and 45.7 at 10° from [10−1], with a harmonic mean of 18.3."]}, "run_times": {"this_property": ["r²SCAN single point with band energies, 5 runs (9 atoms, 324 k-points): from 7 s (bands at 164 k-points) to 15 s (bands at 1,139 k-points) on 16 vCPUs (AMD EPYC), summing to 55 s.", "BoltzTraP2, band interpolation and Boltzmann transport, 3 runs (9 atoms, 5 bands): from 4 s (164 irreducible k-points) to 9 s (1,139 irreducible k-points) on 4 vCPUs (AMD EPYC), summing to 19 s.", "Together these used 16 vCPU-minutes."]}}